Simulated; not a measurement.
{"material": "amorphous SiO₂/largely crystalline HfO₂ with an oxide layer of 75% Nb and 25% Ga", "family": "dipole layers between amorphous silica and largely crystalline hafnia", "design": {"dopant": "Ga", "codopant": "Nb", "share": 75}, "added_cations_1e14_per_cm2": {"Ga": 1.81, "Nb": 5.44}, "method": "Learned potentials made this structure. NEP89 quenched the two films, and PET-MAD relaxed them, and then, with every mass set to 25 u, melted the middle of the stack at 5000 K, held it at 3200 K for 4.5 ps, cooled it to 1400 K in 9 ps and then to 100 K, and relaxed it. r²SCAN at 500 eV (PAW, Γ point, dipole correction) then relaxed it for up to 12 steps, towards 0.12 eV/Å. Atoms tagged 0 stayed where the potentials put them, and those tagged 2 moved as one body. The undoped stacks' and crystalline oxides' values were calculated beforehand in the DFT code, with the same PAW files. A threshold shift is the vacuum step of a blank, which is the same stack with a layer of HfO₂, less this stack's.", "check_against_measurements": "This method missed its check: for six elements, differences between mean shifts were 0.32 V off, where 0.25 was allowed and predicting no change gives 0.44. That supports a large change's direction, and not its size. The other quantities are unchecked. No measured shift was compared for Ga. No measured shift was compared for Nb.", "limits": "There is no silicon channel, gate metal or fixed charge, and the layer was put at the interface by hand. The potentials have no explicit long-range electrostatics. PET-MAD's energies favour large dipoles more than r²SCAN's do, so it probably exaggerates differences between layers. The slab's free faces can set its gap. The melt's height is fixed by an assumed volume for each oxide, which the added thickness mostly repeats.", "note": "This is one small glass. Its step scatters from glass to glass by 0.6 to 1.2 V, depending on the layer, so only the mean of many is a prediction. A state's shares are as the DFT code divides it among the atoms, and another division would give other shares.", "zero_of_the_shifts": "The blank only adds HfO₂ to HfO₂, which should shift nothing, yet its vacuum step lies 0.26 ± 0.05 V from that of the stack with no layer, for an unknown cause. So the zero of these shifts is unsure by about that much, and those from the blank were mostly more negative than the measured ones. This layer's mean shift is negative from the blank and positive from the stack with no layer, so the calculation doesn't show which way it moves a threshold.", "threshold_shift_of_all_cells_V": {"mean": -0.053, "standard_error": 0.064, "cells": 125, "mean_from_the_stack_with_no_layer": 0.201}, "r2SCAN": {"vacuum_step_hafnia_less_silica_eV": -0.551, "slab_gap_eV": 2.381, "highest_filled_state_shares": {"O": 0.95, "Si": 0.0, "Hf": 0.05, "Nb": 0.0, "Ga": 0.0}, "lowest_empty_state_shares": {"O": 0.31, "Si": 0.01, "Hf": 0.01, "Nb": 0.67, "Ga": 0.0}, "threshold_shift_V": -0.739, "largest_force_left_eV_per_angstrom": 0.099, "dopants": {"Ga": {"effective_coordination_number": 3.93, "oxygen_bond_angstrom": 1.834, "share_of_its_oxygens_on_Si": 0.57, "share_of_its_oxygens_on_Hf": 0.29}, "Nb": {"effective_coordination_number": 4.67, "oxygen_bond_angstrom": 1.93, "share_of_its_oxygens_on_Si": 0.32, "share_of_its_oxygens_on_Hf": 0.52}}, "Si_O_Si_bridges": 40, "oxygens_on_one_Si": 15, "O_O_bonds": 0}, "structure_from_the_learned_potentials": {"cell_angstrom": [10.5, 10.5, 30.0], "elements": "O Si O Si O O O Si Si Si Si O O O O O O O Si O O O O O O O O Si Si O O O Si Si Si Si O O O O O Si O Si Si O O Si O O O Si Si Si O O Si O O O O O O O O O O Si Si O O Si O O O Hf Hf O O O O Hf Hf O O Hf O O O Hf Hf O Hf O O O O O O Hf Hf Hf O Hf Hf O O O O O O O O O Hf Hf Hf O O O O Hf Hf O O O Hf O O Hf O Hf Hf O Hf O O O O Hf O O O O O O O Nb Ga O Nb O O O O O Nb Nb O O Ga O O O O O O O Nb Nb", "tags": "00011100100010000111001100100010110000110000111000011111110011111011111012211122112222122111112111222211121111111112222122222211112121212212222211111111111111111111111111", "positions_angstrom": [[5.39, 8.342, 6.066], [2.246, 3.444, 6.15], [2.34, 6.485, 8.134], [3.58, 9.049, 11.258], [8.858, 5.629, 10.576], [6.393, 2.102, 15.295], [1.194, 2.421, 5.432], [0.856, 8.887, 6.648], [7.512, 4.836, 10.259], [4.861, 2.137, 6.764], [2.404, 6.354, 6.505], [0.125, 1.775, 7.757], [9.901, 9.995, 10.471], [1.341, 10.381, 6.211], [5.27, 7.155, 8.382], [6.27, 3.005, 6.776], [5.158, 4.375, 8.625], [4.409, 2.702, 10.864], [4.281, 1.585, 12.069], [6.235, 8.323, 16.578], [3.773, 2.955, 5.857], [7.704, 4.504, 8.66], [1.486, 1.544, 15.426], [6.328, 7.106, 12.776], [3.962, 6.274, 6.136], [1.108, 8.76, 8.246], [2.539, 8.359, 10.222], [6.443, 4.4, 7.629], [5.823, 9.786, 6.68], [7.312, 9.922, 6.091], [7.439, 0.34, 10.692], [1.628, 7.661, 5.91], [5.38, 6.684, 11.597], [7.652, 1.98, 10.52], [0.986, 2.712, 8.737], [5.941, 8.342, 9.237], [6.418, 5.698, 6.637], [5.719, 9.681, 8.308], [3.838, 0.15, 11.338], [0.362, 1.034, 12.421], [4.353, 1.982, 8.316], [0.433, 1.247, 6.254], [5.031, 0.62, 6.206], [8.786, 10.09, 6.643], [0.007, 1.009, 10.868], [5.08, 8.256, 10.709], [3.415, 8.528, 12.766], [1.553, 7.498, 9.147], [9.752, 8.802, 6.38], [9.444, 0.815, 5.792], [1.853, 4.984, 5.815], [9.987, 4.624, 13.417], [10.389, 5.14, 10.437], [6.395, 9.456, 17.782], [9.264, 2.011, 10.462], [3.216, 2.156, 13.193], [6.799, 1.136, 14.02], [6.248, 5.814, 10.554], [0.121, 3.906, 9.384], [8.699, 10.322, 8.259], [7.519, 8.447, 9.684], [8.352, 1.361, 13.543], [7.355, 3.484, 11.168], [0.622, 6.528, 10.004], [1.263, 1.654, 9.985], [2.088, 3.343, 7.749], [0.25, 4.709, 11.959], [8.41, 9.862, 9.79], [5.088, 2.874, 9.403], [6.562, 2.169, 9.329], [5.733, 1.456, 12.79], [5.295, 6.881, 6.78], [8.464, 7.508, 14.388], [7.786, 0.517, 24.564], [7.458, 9.267, 22.75], [4.465, 6.17, 20.513], [9.203, 7.725, 18.091], [0.951, 7.516, 20.854], [10.227, 0.522, 24.513], [4.93, 9.273, 22.554], [0.85, 0.53, 20.883], [3.666, 2.339, 20.548], [1.096, 4.017, 23.039], [2.535, 4.015, 24.566], [4.977, 7.521, 24.512], [8.932, 5.767, 24.139], [1.078, 3.917, 20.991], [7.786, 4.017, 24.568], [2.209, 2.267, 22.751], [0.129, 2.275, 20.07], [10.462, 7.678, 14.87], [9.429, 4.01, 19.744], [9.095, 0.265, 17.889], [6.245, 0.435, 20.948], [2.536, 0.516, 24.565], [5.149, 2.126, 19.233], [5.349, 4.202, 16.862], [10.273, 9.254, 18.817], [7.458, 2.268, 22.752], [3.681, 5.766, 24.14], [3.682, 9.265, 24.139], [6.346, 4.018, 23.04], [3.787, 6.462, 17.166], [7.666, 4.969, 19.257], [1.688, 9.368, 20.038], [2.208, 9.267, 22.751], [6.777, 3.993, 20.87], [5.937, 7.552, 20.967], [7.68, 6.144, 17.48], [3.786, 4.294, 20.631], [2.18, 7.119, 15.13], [4.025, 1.758, 16.846], [3.378, 0.15, 20.643], [5.018, 9.507, 18.523], [7.003, 2.111, 20.154], [1.095, 0.517, 23.04], [8.932, 2.267, 24.141], [10.227, 4.022, 24.509], [10.181, 2.274, 22.555], [9.024, 6.507, 19.709], [7.787, 7.517, 24.565], [1.096, 7.517, 23.037], [8.932, 9.267, 24.14], [2.536, 7.515, 24.563], [10.18, 9.276, 22.554], [10.18, 5.776, 22.554], [4.921, 9.351, 20.486], [2.181, 10.008, 18.196], [6.152, 5.953, 15.162], [0.249, 5.66, 20.403], [2.208, 5.765, 22.751], [2.106, 1.273, 17.468], [6.346, 7.517, 23.039], [3.416, 7.905, 20.221], [6.345, 0.516, 23.039], [8.983, 8.962, 16.424], [7.459, 5.766, 22.753], [10.227, 7.522, 24.51], [5.705, 5.787, 18.984], [3.681, 2.266, 24.141], [4.931, 2.272, 22.557], [4.976, 4.021, 24.512], [4.977, 0.518, 24.511], [4.93, 5.775, 22.556], [7.252, 3.152, 18.316], [7.688, 9.014, 18.678], [6.913, 0.494, 17.424], [5.743, 6.09, 16.93], [7.507, 8.82, 15.258], [8.761, 1.264, 19.716], [10.135, 0.973, 14.326], [9.325, 1.035, 15.995], [2.5, 4.826, 13.646], [6.619, 10.084, 14.395], [0.291, 7.05, 16.832], [3.915, 6.151, 11.913], [2.554, 6.835, 13.289], [2.011, 5.918, 16.93], [0.001, 9.676, 14.351], [0.154, 1.561, 18.113], [7.41, 6.094, 13.825], [10.428, 5.688, 14.523], [2.147, 4.187, 16.163], [8.382, 4.655, 13.36], [1.453, 5.64, 18.672], [0.196, 3.2, 13.99], [0.921, 7.39, 12.872], [2.193, 2.34, 19.206], [2.101, 3.181, 14.395], [5.752, 2.382, 17.078]]}, "structure_after_r2SCAN": {"cell_angstrom": [10.5, 10.5, 30.0], "elements": "O Si O Si O O O Si Si Si Si O O O O O O O Si O O O O O O O O Si Si O O O Si Si Si Si O O O O O Si O Si Si O O Si O O O Si Si Si O O Si O O O O O O O O O O Si Si O O Si O O O Hf Hf O O O O Hf Hf O O Hf O O O Hf Hf O Hf O O O O O O Hf Hf Hf O Hf Hf O O O O O O O O O Hf Hf Hf O O O O Hf Hf O O O Hf O O Hf O Hf Hf O Hf O O O O Hf O O O O O O O Nb Ga O Nb O O O O O Nb Nb O O Ga O O O O O O O Nb Nb", "tags": "00011100100010000111001100100010110000110000111000011111110011111011111012211122112222122111112111222211121111111112222122222211112121212212222211111111111111111111111111", "positions_angstrom": [[5.39, 8.342, 6.066], [2.246, 3.444, 6.15], [2.34, 6.485, 8.134], [3.616, 8.993, 11.256], [8.889, 5.593, 10.612], [6.576, 1.851, 15.152], [1.194, 2.421, 5.432], [0.856, 8.887, 6.648], [7.554, 4.804, 10.256], [4.861, 2.137, 6.764], [2.404, 6.354, 6.505], [0.125, 1.775, 7.757], [9.928, 9.939, 10.43], [1.341, 10.381, 6.211], [5.27, 7.155, 8.382], [6.27, 3.005, 6.776], [5.158, 4.375, 8.625], [4.482, 2.651, 10.862], [4.442, 1.489, 12.029], [6.42, 8.044, 16.326], [3.773, 2.955, 5.857], [7.704, 4.504, 8.66], [1.593, 1.324, 15.282], [6.374, 6.971, 12.784], [3.962, 6.274, 6.136], [1.108, 8.76, 8.246], [2.573, 8.329, 10.205], [6.443, 4.4, 7.629], [5.823, 9.786, 6.68], [7.312, 9.922, 6.091], [7.464, 0.302, 10.666], [1.628, 7.661, 5.91], [5.436, 6.629, 11.57], [7.683, 1.94, 10.513], [0.986, 2.712, 8.737], [5.941, 8.342, 9.237], [6.418, 5.698, 6.637], [5.719, 9.681, 8.308], [3.935, 0.079, 11.302], [0.525, 0.892, 12.336], [4.353, 1.982, 8.316], [0.433, 1.247, 6.254], [5.031, 0.62, 6.206], [8.786, 10.09, 6.643], [0.055, 0.946, 10.822], [5.12, 8.21, 10.714], [3.458, 8.437, 12.744], [1.553, 7.498, 9.147], [9.752, 8.802, 6.38], [9.444, 0.815, 5.792], [1.853, 4.984, 5.815], [10.142, 4.459, 13.391], [10.424, 5.129, 10.446], [6.539, 9.136, 17.562], [9.301, 1.962, 10.48], [3.434, 1.995, 13.206], [7.013, 0.943, 13.856], [6.303, 5.797, 10.508], [0.121, 3.906, 9.384], [8.699, 10.322, 8.259], [7.528, 8.42, 9.657], [8.55, 1.213, 13.394], [7.375, 3.449, 11.146], [0.612, 6.531, 9.988], [1.291, 1.634, 9.945], [2.088, 3.343, 7.749], [0.358, 4.648, 11.921], [8.428, 9.825, 9.776], [5.126, 2.855, 9.394], [6.598, 2.142, 9.308], [5.941, 1.341, 12.644], [5.295, 6.881, 6.78], [8.639, 7.31, 14.151], [8.002, 0.111, 24.346], [7.674, 8.861, 22.532], [4.646, 5.771, 20.315], [9.348, 7.402, 17.991], [1.136, 7.124, 20.64], [10.442, 0.116, 24.295], [5.145, 8.867, 22.336], [1.058, 0.153, 20.673], [3.845, 1.933, 20.36], [1.311, 3.611, 22.821], [2.751, 3.61, 24.348], [5.192, 7.115, 24.294], [9.147, 5.361, 23.921], [1.283, 3.524, 20.775], [8.002, 3.611, 24.35], [2.424, 1.861, 22.533], [0.334, 1.887, 19.874], [10.577, 7.504, 14.839], [9.656, 3.644, 19.488], [9.25, -0.066, 17.716], [6.438, 0.024, 20.727], [2.752, 0.11, 24.347], [5.326, 1.744, 19.029], [5.477, 3.885, 16.719], [10.419, 8.922, 18.684], [7.674, 1.862, 22.534], [3.896, 5.36, 23.922], [3.897, 8.859, 23.921], [6.561, 3.612, 22.822], [3.978, 6.215, 17.035], [7.873, 4.574, 19.043], [1.868, 8.974, 19.835], [2.424, 8.861, 22.533], [6.998, 3.601, 20.654], [6.129, 7.144, 20.747], [7.854, 5.805, 17.294], [4.005, 3.882, 20.441], [2.331, 6.957, 15.064], [4.187, 1.403, 16.656], [3.568, -0.257, 20.427], [5.165, 9.117, 18.305], [7.174, 1.715, 19.956], [1.31, 0.111, 22.822], [9.148, 1.861, 23.923], [10.442, 3.616, 24.291], [10.396, 1.868, 22.337], [9.202, 6.124, 19.532], [8.002, 7.111, 24.347], [1.311, 7.111, 22.819], [9.147, 8.861, 23.922], [2.751, 7.109, 24.345], [10.395, 8.87, 22.336], [10.395, 5.37, 22.336], [5.112, 8.941, 20.275], [2.338, 9.603, 17.97], [6.307, 5.602, 15.009], [0.427, 5.268, 20.22], [2.424, 5.359, 22.533], [2.28, 0.88, 17.278], [6.561, 7.111, 22.821], [3.598, 7.504, 20.015], [6.56, 0.11, 22.821], [9.18, 8.625, 16.243], [7.674, 5.36, 22.535], [10.442, 7.116, 24.292], [5.906, 5.406, 18.798], [3.896, 1.86, 23.923], [5.146, 1.867, 22.339], [5.192, 3.615, 24.294], [5.192, 0.112, 24.293], [5.145, 5.37, 22.338], [7.438, 2.775, 18.114], [7.826, 8.682, 18.466], [7.057, 0.178, 17.257], [5.92, 5.757, 16.776], [7.678, 8.601, 15.044], [8.948, 0.914, 19.532], [10.328, 0.77, 14.236], [9.406, 0.756, 15.846], [2.593, 4.654, 13.538], [6.828, 9.88, 14.169], [0.478, 6.8, 16.782], [3.974, 6.068, 11.824], [2.638, 6.702, 13.223], [2.199, 5.697, 16.819], [0.225, 9.481, 14.244], [0.34, 1.168, 17.916], [7.548, 5.893, 13.692], [10.581, 5.499, 14.521], [2.355, 3.952, 16.063], [8.541, 4.448, 13.313], [1.704, 5.314, 18.536], [0.359, 3.035, 13.906], [1.004, 7.22, 12.803], [2.393, 1.944, 18.999], [2.262, 3.031, 14.33], [5.898, 2.061, 16.915]]}, "run_times": ["melt and quench of 2 cells with the learned potential PET-MAD, 64 runs (170 atoms): 2,083 to 6,668 s each on 4 vCPUs (AMD EPYC, Intel Xeon).", "r²SCAN relaxation, 128 runs (170 atoms): 102 to 1,479 s each on 16 vCPUs (AMD EPYC, Intel Xeon).", "HSE06 single point, 4 runs (170 atoms): 487 to 857 s each on 16 vCPUs (AMD EPYC, Intel Xeon)."]}